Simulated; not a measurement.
{"defect": "a dangling bond on Si, backed by two Si and one O", "passivant": "H", "place": "0.6 Å into the Si from interface 2, the lower (001) face of Si under HfSiO₄", "stack": "HfSiO₄ on Si(001)", "series": ["one dangling bond's passivants (at H120, a dangling bond on Si, backed by two Si and one O) in a stack of HfSiO₄ on Si(001), by the passivant", "H on the dangling bonds in a stack of HfSiO₄ on Si(001)"], "model": "The clean cell has 234 atoms and is 10.9 × 10.9 Å in the plane. It repeats 17 Å of Si and 16 Å of amorphous HfSiO₄, with no vacuum. The cell is a periodic stack of 17 Å of Si(001), at its own r²SCAN lattice in the plane, and 16 Å of amorphous HfSiO₄, of about 5.5 g/cm³. The channel's two faces have 24 Si–O and 4 Si–H bonds, and 2 Si–Si between their own atoms. The film has just enough oxygen to close every shell. The learned potentials NEP89 and PET-MAD melted the film and cooled it over about 160 ps, with restraints that kept the faces' chosen bonds, the layers and a small dipole, and kept it from crystallising. It was chosen from several such quenches for a clean gap and a weak field in the channel, in r²SCAN. r²SCAN made and undid 24 defects in it, to let it settle, and relaxed its atoms and its period. A real interface has many local structures, and this is only one model.", "method": "Plane-wave PAW DFT in our DFT code, with waves that fade out about a cutoff of 510 eV and end at 561, the one k-point (¼, ¼, ¼) and 0.01 eV of Gaussian smearing. The meta-GGA r²SCAN and the screened hybrid HSE06 each relaxed all the atoms, at a fixed lattice. The learned potential PET-MAD, which knows no charge, relaxed 11 starts of the bare defect and 12 with the passivant, and proposed their forms. Rough neutral single points, and then the relaxed states' orbitals, suggested which charges could be stable with the Fermi level between about -1.6 and 2.6 eV on HSE06's scale below. No charge past ±4 was tried, nor past ±2 in a cell that differs from the clean one only by an O atom or an added H. r²SCAN relaxed the likeliest forms, and any that were built by rule, with the charge +1, 0 or −1 when bare and 0 with the passivant. In each charge that the passivated one held, it also relaxed any new form among the lowest two that another learned potential found from those forms and 32 or more distortions. HSE06 relaxed the lowest of them, and further starts. Each charge's lowest state was then solved again with a free spin and a search for lower electronic states. A charge counts only if it stays at the defect, and its periodic images are removed by this study's own solution of Komsa and Pasquarello's model for layered dielectrics. The single points are only of the charges that HSE06 holds. So small a cell can't show a shallow level. A layer's band edges are calculated apart, in the same functional on a k-mesh, and lined up by the potential at its inner atoms. They are the bulk material's, and lack a thin layer's confinement, though a monolayer's are those of the lone sheet. A crystal's have r²SCAN's shift from spin–orbit coupling, which nothing else has, and a glass's lie in the tails of its bands. No energy has vibrations or temperature.", "known_errors": "Against 10 measured activation energies of H₂'s reaction with dangling bonds and of the H's loss, with zero-point terms, HSE06 was 0.35 eV off on average (16% of their size). That missed our marks, but beat predicting no change between like cases. The others' mean misses were: HISS 0.36 eV (17%), r²SCAN 0.39 eV (18%). At the Si and Ge of a channel, its barriers counted from H₂ in the gas were on average 0.33 eV too low (21%), and its energies to free an H atom 0.48 eV too high (18%). Some of the measured barriers count from H₂ dissolved in the oxide, which could move that first error by 0.1 eV (6%) either way. Those are all in Si, SiGe, SiC or SiO₂, and no other material's, passivant's or step's energy was checked. r²SCAN's anharmonic X–H stretches were on average 2.6% from 12 measured ones, some of them on free surfaces. That failed our check, as it did no better between like cases than predicting no change. Against 10 measured levels of dangling bonds at Si and SiC under SiO₂, HSE06 was 0.58 eV off on average (28% of the gap). That failed our check, as it did no better between like cases than predicting no change. On Si its +1/0 levels were on average 0.31 eV too low (28%), and its 0/−1 levels 0.13 eV too high (12%). On SiC those of a C adatom over a second-layer C, which may not be the measured centre, were 2.01 eV too high (62%). Against 46 measured levels of main-group defects in bulk crystals, placed in the middle of such stacks' channels, HSE06 gave a value for 43, and was 0.13 eV off on average (7% of the gap). That missed our marks, but beat predicting no change between like cases. Against 24 measured levels of transition metals placed likewise, HSE06 was 0.18 eV off on average (13% of the gap). That passed our check. Against 9 measured levels in insulators, which are less surely assigned, HSE06 gave a value for 7, and was 0.54 eV off on average (8% of the insulator's calculated gap), mostly too low. That missed our marks, but beat predicting no change between like cases. Against 36 measured valence offsets at insulators, HSE06 was 0.73 eV off on average (36% of their size), mostly too low. That missed our marks, but beat predicting no change between like cases. HSE06's isotropic hyperfine couplings were a median of 22% from 9 measured ones. That missed our marks, but beat predicting no change between like cases. A 4×4 k-mesh moved r²SCAN's formation energies of seven defects by up to 0.03 eV (about 1%) in a stack on Si that is 12 Å wide, and a Si vacancy's by 0.18 eV (about 5%) in one of 11 Å. The search for forms had one round unless the method says two, and it can miss a lower one, above all in a glass. After one round, a harder search put some charge over 0.1 eV lower in r²SCAN in 18 of 70 random defects, by 0.55 eV on average (19% of those formation energies) and up to 1.3. After two, a third round did so in 8 of 50 others, by 0.47 eV on average (23% of those formation energies) and up to 1.0. A state with fewer than two unpaired electrons had our DFT code's light search for lower electronic states, and its standard one lowered none of 180 such states. In 139 defects, VASP's r²SCAN levels on the same structures differed by 0.02 eV on average (0.8% of the first layer's HSE06 gap). In 73 cases drawn at random, a wider search from another seed found a passivated form over 0.1 eV lower in r²SCAN for 21, by up to 3.44 eV (74% of its binding energy). In 69 cases, VASP's r²SCAN binding energy on the same structures differed by 0.03 eV on average (0.5%).", "notes": ["The passivated site is the clean stack's own, which was built round this H.", "In each charge the search preferred forms in which the passivant stays as a cap on that atom. One with other bonds can be lower.", "The lone interstitial: In HSE06's charge +1 it brings the new bonds Si44–H235 and Si55–H235. In HSE06's charge −1 it brings the new bond Si44–H235.", "Bare: In r²SCAN charge −1 lies 1.27 eV lower, by its relaxation alone, once the defect has moved to a site nearby, which isn't counted here.", "Bare: At a level outside the gap of Si, one of the two charges would in time give its carrier to those bands. It stays at the defect here, since this thin cell's gap is wider or its own atoms hold it.", "With the passivant: No other charge was run, as no form had an orbital at the defect that could take one in that range. This cell can't show a shallow level."], "conventions": "Edges, levels and orbitals count from each functional's own valence edge of Si, where that layer comes nearest to the bare defect, though a lone interstitial inside that layer counts from the edge at its own place. A built-in field makes that edge vary with depth, which moves any energy that changes the charge. A binding energy is what it takes to remove the passivant, and a reaction energy is negative where passivation gives energy off. An energy at an edge or at mid-gap has the Fermi level there in Si, and each defect in its lowest held charge. Atoms keep their numbers in the clean stack, added ones follow those, and z runs across the layers. Each near atom is at its periodic image nearest the defect, so a bond may cross the cell's edge. An IAO charge is an atom's charge in our DFT code's intrinsic atomic orbitals.", "band_edges_eV": {"HSE06": {"Si": {"valence": 0.0, "conduction": 1.13}, "amorphous HfSiO₄": {"valence": -3.33, "conduction": 2.57}}, "HISS": {"Si": {"valence": 0.0, "conduction": 1.41}, "amorphous HfSiO₄": {"valence": -3.78, "conduction": 2.96}}, "TASK": {"Si": {"valence": 0.0, "conduction": 1.0}, "amorphous HfSiO₄": {"valence": -3.08, "conduction": 2.63}}, "r²SCAN": {"Si": {"valence": 0.0, "conduction": 0.76}, "amorphous HfSiO₄": {"valence": -2.79, "conduction": 1.96}}, "G₀W₀ from HSE06, in the bulk crystal, on HSE06's scale, with no like correction to the defect's levels": {"known_error": "G₀W₀'s edges aren't shown to be better than the hybrids'. It has no vertex terms or vibrations, its gap of Si is 1.41 eV, or 26% over the 1.12 measured at room temperature, and a start from r²SCAN made seven crystals' gaps 6 to 15% narrower.", "Si": {"valence": -0.55, "conduction": 0.86}}}, "binding_energy_eV": {"against a free H atom": {"with both in charge 0": {"HSE06": 3.49, "HISS": 3.58, "r²SCAN": 3.51}, "at the valence edge": {"HSE06": 3.12, "HISS": 3.1, "r²SCAN": 3.42}, "at mid-gap": {"HSE06": 3.49, "HISS": 3.58, "r²SCAN": 3.51}, "at the conduction edge": {"HSE06": 3.49, "HISS": 3.58, "r²SCAN": 3.51}}, "against interstitial H, as found at one place 7.9 Å into the Si": {"at the valence edge, where HSE06 gives that the charge +1": {"HSE06": 1.72, "r²SCAN": 2.14}, "at mid-gap, where HSE06 gives that the charge +1": {"HSE06": 2.66, "r²SCAN": 2.61}, "at the conduction edge, where HSE06 gives that the charge −1": {"HSE06": 2.53, "r²SCAN": 2.59}}}, "reaction_energy_at_mid-gap_eV": {"exchanging atoms with H₂ molecules": {"HSE06": -1.23, "HISS": -1.32, "r²SCAN": -1.17}}, "effect on the gap of Si": {"bare, it has a deep level in the gap; with the passivant, it is neutral across the gap": ["HSE06", "HISS", "r²SCAN"]}, "lowest_held_charges_as_the_Fermi_level_rises_through_that_gap": {"bare": {"HSE06": ["+1", "0"], "HISS": ["+1", "0"], "TASK": ["+1", "0"], "r²SCAN": ["+1", "0"]}, "passivated": {"HSE06": ["0"], "HISS": ["0"], "r²SCAN": ["0"]}}, "charge_transition_levels_eV": {"bare": {"+1/0": {"HSE06": 0.37, "HISS": 0.48, "TASK": 0.12, "r²SCAN": 0.09}, "0/−1": {"HSE06": 1.14, "HISS": 1.45, "TASK": 1.12, "r²SCAN": 0.89}}, "passivated": "No deep level was found."}, "agreement_of_the_functionals": {"spread_of_the_binding_energy_at_mid-gap": "0.09 eV, or 3% of HSE06's binding energy", "all_give_the_reaction_with_the_elements_one_sign": true, "all_give_one_effect_on_the_gap": true}, "bare_at_mid-gap_in_HSE06": [{"charge": "0", "net_spin_moment_mu_B": 1, "atoms": [{"atom": "Si2", "bonds_angstrom": {"O117": 1.652, "Si9": 2.321, "Si10": 2.326}, "bond_angles_degrees": [105.7, 106.3, 115.7], "iao_charge": 0.51, "iao_charge_in_the_clean_stack": 0.67}], "largest_move_of_a_host_atom_angstrom": {"within 5 Å": 0.26, "beyond": 0.12}, "hirshfeld_spins": {"Si2": 0.55}, "hyperfine_couplings_MHz": [{"atom": "Si2", "isotope": "Si-29", "isotropic": -427.2, "principal_values": [-559.9, -362.3, -359.4]}, {"atom": "Si10", "isotope": "Si-29", "isotropic": -40.1, "principal_values": [-53.1, -34.9, -32.3]}, {"atom": "Si9", "isotope": "Si-29", "isotropic": -35.3, "principal_values": [-48.6, -29.6, -27.7]}, {"atom": "O117", "isotope": "O-17", "isotropic": -30.6, "principal_values": [-44.6, -24.0, -23.3]}], "localised_orbitals": [{"eV": -0.06, "spin": "up", "filling": 1.0, "share_on_the_near_atoms": 0.77, "largest_shares": {"Si2": 0.39, "Si9": 0.08, "Si10": 0.07}}], "included_correction_for_periodic_images_eV": 0.0}], "passivated_in_HSE06": [{"charge": "0", "net_spin_moment_mu_B": 0, "atoms": [{"atom": "Si2", "bonds_angstrom": {"H120": 1.476, "O117": 1.648, "Si9": 2.318, "Si10": 2.32}, "bond_angles_degrees": [106.5, 107.2, 107.9, 108.0, 111.3, 115.6], "iao_charge": 0.67, "iao_charge_in_the_clean_stack": 0.67}, {"atom": "H120", "bonds_angstrom": {"Si2": 1.476}, "iao_charge": -0.12, "iao_charge_in_the_clean_stack": -0.12}], "distances_across_the_defect_angstrom": {"Si2–H120": 1.48}, "largest_move_of_a_host_atom_angstrom": {"within 5 Å": 0.0, "beyond": 0.0}, "included_correction_for_periodic_images_eV": 0.0, "near_atoms_angstrom": {"H120": [0.35, -0.35, -0.55], "Si2": [-0.35, 0.35, 0.55], "O117": [-1.43, 1.4, -0.12], "Si10": [1.22, 1.62, 1.69], "Si9": [-1.58, -1.12, 1.84], "O210": [0.24, -1.91, -2.27], "O148": [1.07, 0.72, -3.0], "Si228": [0.97, -0.89, -3.3], "Si3": [-2.37, 2.69, 0.25], "O119": [-2.37, -2.69, -0.82], "Si1": [-3.16, -2.19, 0.49], "Si21": [2.57, 0.15, 2.94], "Si7": [2.2, 3.24, 0.23], "Si18": [-0.15, -2.54, 3.02], "Hf230": [-1.15, -3.37, -2.14], "Si17": [-2.94, 0.31, 3.08], "O123": [2.52, -3.21, -1.31], "Si20": [-0.12, 2.9, 3.17], "Si5": [3.0, -3.18, 0.24]}}], "hydrogen's_vibrations_in_r²SCAN": {"charge": "0", "stretches_with_only_that_bond's_atoms_moving_per_cm": [{"bond": "Si2–H120", "length_angstrom": 1.477, "with_H": {"harmonic": 2268, "anharmonic_fundamental": 2208}, "with_D": {"harmonic": 1632, "anharmonic_fundamental": 1601}}], "harmonic_modes_of_its_H_with_all_other_atoms_held_per_cm": [648, 731, 2234], "their_zero_point_energy_eV": {"H": 0.224, "D": 0.158}}, "run_times": ["r²SCAN relaxation in our DFT code, 40 runs (233 to 235 atoms): 93 to 1,264 s each on 16 vCPUs (AMD EPYC, AMD EPYC 9755, Intel Xeon, Intel Xeon 6975P-C, Intel Xeon Platinum 8259CL).", "search of the defect's forms with the learned potential PET-MAD, 4 runs (233 to 235 atoms): 333 to 393 s each on 16 vCPUs (AMD EPYC).", "r²SCAN single point with a search for lower states in our DFT code, 10 runs (233 to 235 atoms): 191 to 1,253 s each on 16 vCPUs (AMD EPYC, AMD EPYC 9755, Intel Xeon, Intel Xeon 6975P-C).", "r²SCAN rough single points on the proposed forms in our DFT code, 6 runs (233 to 235 atoms): 106 to 223 s each on 16 vCPUs (AMD EPYC, AMD EPYC 9755, Intel Xeon).", "HSE06 relaxation in our DFT code, 5 runs (234 to 235 atoms): 419 to 1,246 s each on 16 vCPUs (AMD EPYC, AMD EPYC 9755, Intel Xeon).", "HSE06 single point with a search for lower states in our DFT code, 4 runs (233 to 234 atoms): 40 to 49 s each on one H200.", "HSE06 relaxation in our DFT code, 3 runs (233 atoms): 18 to 22 s each on one H200.", "HISS single point with a search for lower states in our DFT code, 3 runs (233 atoms): 57 to 66 s each on one H200.", "HISS single point with a search for lower states in our DFT code (234 atoms): 94 s on one H100.", "TASK single point with a search for lower states in our DFT code, 4 runs (233 to 234 atoms): 207 to 873 s each on 16 vCPUs (AMD EPYC, Intel Xeon).", "relaxations with a learned potential, and not DFT, 7 runs (234 to 235 atoms): 5 to 11 s each on one shared H100.", "HSE06 single point with a search for lower states in our DFT code, 4 runs (234 to 235 atoms): 823 to 2,137 s each on 32 vCPUs (AMD EPYC, Intel Xeon).", "HISS single point with a search for lower states in our DFT code (234 atoms): 1,859 s on 32 vCPUs (Intel Xeon).", "r²SCAN displacements of hydrogen in our DFT code (234 atoms): 438 s on 16 vCPUs (AMD EPYC)."]}